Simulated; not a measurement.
{"formula": "Pu2I5", "space_group": "C2/c", "property": "Bader charges", "method": {"name": "r²SCAN+U (U = 1 eV on Pu), with Bader's analysis of the density", "program": "our DFT code", "known_error": "In our tests on over 100 crystals, our DFT code's and VASP's mean charges of an element differed by 0.01 e in the median, and by about 0.3 e at most, in perchlorates, where our DFT code's match a calculation with all the electrons."}, "notes": ["A Bader charge is not an oxidation state: in a salt it's usually smaller, and in an alloy it also counts how the atoms share the space.", "Our own script averages the atoms' charges, and gives any maximum of the density on a bond between two like atoms of a non-metal or metalloid to those atoms.", "Electrons between the atoms, as in an electride, count as an atom's unless the density has a maximum there.", "The values leave out spin–orbit coupling.", "The remaining notes are on the crystal's structure and ground state.", "In our tests, r²SCAN+U put plutonium's dihalides, Pu₂Cl₅ and Pu₂Br₅ 40 to 110 meV per atom below mixtures of the metal and the trihalide. That is doubtful, since a study of the phase diagram of Pu and PuCl₃ found no lower chloride (Los Alamos report LADC-5728).", "The ground state's moments on plutonium are the spins alone, without the orbital moments that spin–orbit coupling brings. The real moments on plutonium, and their order, may be quite different, and in many such metals they vanish.", "r²SCAN+U can choose the wrong magnetic order, or give one to a crystal that really has none."], "caution": "The crystal's structure or ground state is in some doubt; see the notes after the results.", "structure": {"cell": {"a": 17.668, "b": 7.477, "c": 8.297, "beta": 96.93}, "sites": [["Pu", "8f", 0.1139, 0.2226, 0.0853], ["I", "4e", 0, 0.9311, 0.25], ["I", "8f", 0.0886, 0.3854, 0.4284], ["I", "8f", 0.2176, 0.0879, 0.8142]], "relaxed_in": "r²SCAN+U (U = 1 eV on Pu)", "starting_structure": "a calculated one from the Alexandria database"}, "values": {"mean_charges_e": {"Pu": 1.67, "I": -0.67}, "mean_basin_volumes_Å3": {"Pu": 24.4, "I": 44.6}}, "ground_state": {"method": "r²SCAN+U", "program": "our DFT code", "energy_above_hull_meV_per_atom": 29, "magnetic_order": "ferromagnetic", "kind_of_order_is_decided_in_this_method": false}, "notes_on_the_results": {"notes": ["The remaining notes are on the crystal's structure and ground state.", "The crystal lies 29 meV per atom above another structure of this formula, one built by analogy with a form of Pr₂I₅, in space group P2_1/m.", "The magnetic order is undecided, since the lowest states are too close to rank with confidence.", "The crystal comes out as a metal with its U, which suits insulators: a U favours moments, and an order of charges or orbitals that would open a gap can be missed."]}, "run_times": {"this_property": ["Our DFT code, r²SCAN+U single point with Bader charges (14 atoms, 192 k-points, spin-polarised): 3.2 min on 16 vCPUs (Intel Xeon)."]}}